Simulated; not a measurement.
{"formula": "Cs3Pb2CuCl9", "space_group": "C2/m", "property": "relaxed structure and formation energy", "method": {"name": "r²SCAN+U+rVV10 (U = 3 eV on Cu)", "program": "dft", "known_error": "On oxides, oxysalts and halides of mono- and divalent Cu in our tests, each left out of the fit of its elements' energies, it missed measured formation enthalpies by 0.02 eV per atom on average. Its competing phases and elements may have used any of our builds. Put on one zero, their energies agreed within 0.13 meV per atom in nine of ten, but about one magnetic run in fifty ended in another state."}, "notes": ["A learned potential took the relaxation's first steps, and DFT finished it. No distortion of lower symmetry was looked for, except any that an order of spins or orbitals brings, so the crystal may be unstable against one.", "The values with spin–orbit coupling rest on a further run, with no atom moved and the spins started along c. All the others leave it out. In our tests on four compounds of Pb, formation energies lay 0.12 eV per atom below measured enthalpies on average without the coupling, and 0.03 below with it.", "The hull is built from a list of measured and predicted phases of these elements, in the same method. Most of those were relaxed by a learned potential and then loosely by DFT, which in a few left the potential's cell as it was.", "The energies of the metals with a U, and of O₂, F₂ and Cl₂, each have a shift that is fitted to measured formation enthalpies.", "A label such as Cs1 counts that element's sites, in the structure's order.", "The formation energy is relative to bcc Cs, fcc Pb, Cu's fitted energy and Cl₂'s fitted energy.", "Our list of phases has no other structure of this formula, so none was compared.", "Its gap is called direct or indirect in the zone of the magnetic cell, which is twice as large as the crystal's primitive cell and folds its bands.", "In our tests on five chlorides and bromides, the gap in r²SCAN with a U was up to 1.5 eV too narrow.", "r²SCAN+U+rVV10 can choose the wrong magnetic order, or give one to a crystal that really has none.", "Where Cu is beyond divalent, the gap and the moments can be false: r²SCAN with a U gave both to LaCuO₃, whose films are paramagnetic metals (Wang et al., arXiv:2504.07369, 2025).", "With a U, an order of the d orbitals can distort a crystal far more than it really does."], "caution": "Some of these results are doubtful; see the notes after them.", "values": {"formation_energy_eV_per_atom": -1.637, "energy_above_hull_meV_per_atom": 20, "band_gap_eV": 0.47, "gap_is_direct": false, "least_direct_gap_eV": 0.56, "density_g_per_cm3": 4.26, "volume_Å3_per_atom": 31.04, "magnetic_order": "antiferromagnetic", "kind_of_order_is_decided_in_this_method": true, "net_moment_μB_per_formula_unit": 0.0, "formation_energy_with_spin_orbit_eV_per_atom": -1.597, "band_gap_with_spin_orbit_eV": 0.42, "dimensions_of_bonding": 3, "is_polar": false, "nearest_neighbours_Å": {"Cu–Cl": 2.32, "Pb–Cl": 2.74, "Cs–Cl": 3.64}, "neighbours": {"Cs1 and Cs2": "12 Cl at 3.64 to 3.89 Å [CsCl₁₂ cuboctahedron]", "Pb": "6 Cl at 2.74 to 2.86 Å [PbCl₆ octahedron, angles 85 to 95°]", "Cu": "6 Cl (4 at 2.32 and 2 at 2.74 Å) [CuCl₆ octahedron, uneven bonds]", "Cl1 and Cl2": "2 Pb at 2.77 to 2.86 Å (180° apart) and 4 Cs at 3.74 to 3.84 Å", "Cl3": "1 Pb at 2.74 Å, 1 Cu at 2.74 Å (Pb–Cl–Cu 179°) and 4 Cs (1 at 3.64, 2 at 3.74 and 1 at 3.81 Å)", "Cl4": "1 Cu at 2.32 Å, 1 Pb at 2.84 Å (Cu–Cl–Pb 175°) and 4 Cs at 3.80 to 3.89 Å"}, "lowest_mixture_of_other_formulas": [{"formula": "CsPb2Cl5", "space_group": "I4/mcm", "share_of_atoms": 0.533, "formation_energy_eV_per_atom": -1.64, "structure_is_from": "the Materials Project"}, {"formula": "Cs2CuCl4", "space_group": "Cmce", "share_of_atoms": 0.467, "formation_energy_eV_per_atom": -1.675, "structure_is_by_analogy": true}], "energy_above_that_mixture_meV_per_atom": 20}, "structure": {"cell": {"a": 13.395, "b": 7.482, "c": 9.301, "beta": 92.73}, "sites": [["Cs", "2a", 0, 0, 0], ["Cs", "4i", 0.3318, 0, 0.6659], ["Pb", "4i", 0.3368, 0, 0.1875], ["Cu", "2c", 0, 0, 0.5], ["Cl", "2b", 0, 0.5, 0], ["Cl", "4e", 0.25, 0.25, 0], ["Cl", "4i", 0.1677, 0, 0.3422], ["Cl", "8j", 0.0696, 0.2194, 0.6497]], "relaxed_in": "r²SCAN+U+rVV10 (U = 3 eV on Cu)", "before_relaxation": {"source": "a calculated one from the Alexandria database", "space_group": "P-3m1", "cell": {"a": 7.678, "c": 9.432}, "sites": [["Cs", "1a", 0, 0, 0], ["Cs", "2d", "1/3", "2/3", 0.3354], ["Pb", "2d", "1/3", "2/3", 0.81], ["Cu", "1b", 0, 0, 0.5], ["Cl", "3e", 0.5, 0, 0], ["Cl", "6i", 0.1531, 0.8469, 0.6518]]}}, "notes_on_the_results": {"notes": ["The crystal's relaxation began in space group P-3m1 with 15 atoms in the primitive cell, and didn't keep that symmetry.", "Through its 6 Cl, Pb shares corners with 3 Pb (Pb–Cl–Pb 180°) and 3 Cu. Through its 6 Cl, Cu shares corners with 6 Pb. That count leaves out Cs.", "The Cs₂CuCl₄ in the mixture lies 11 meV per atom below a measured form, which is in space group Pnma (COD 4124510).", "The pattern of the opposed spins is in doubt, since the order that was lowest in rougher runs seems to lack a change of structure by which the ground state gained.", "Against the structure on which the magnetic orders were first compared, the lowest one's relaxation strains the crystal by up to 4.1% and shifts atoms by up to 0.20 Å.", "Occupations of the d shells' natural orbitals, out of 1 for each spin, with U = 3 eV on Cu: Cu, majority 1.00 × 3, 0.99 × 2 and minority 1.00 × 3, 0.99, 0.49.", "The electrons with a U may settle in several states, and this is the lowest that a search found in this cell. The orbitals with a U have less symmetry than the starting structure, and the atoms were free to follow.", "Spin–orbit coupling changes the gap by at most a third, and on average narrows the direct gaps by under a third of the least one, so the bands are taken not to be inverted by it. Its band edges weren't searched for again with spin–orbit coupling, so its gap with that may be too wide."]}, "run_times": {"relaxation_and_ground_state": ["The learned potential PET-MAD, first guess at the structure, which DFT may not use (15 atoms): 12 s on 4 vCPUs (AMD EPYC).", "r²SCAN+U+rVV10 single point, 7 runs (15 atoms): from 18 s (4×4×4 k-mesh, light settings) to 39 s (18 k-points, spin-polarised) on 4 vCPUs (Intel Xeon), summing to 3.1 min.", "r²SCAN+U+rVV10 single point, 27 runs (spin-polarised): from 5 s (15 atoms, 36 k-points, light settings) to 94 s (30 atoms, 144 k-points) on 16 vCPUs, summing to 10 min.", "r²SCAN+U+rVV10 relaxation, 5 runs (spin-polarised): from 23 s (15 atoms, 100 k-points, 6 steps) to 2.1 min (30 atoms, 48 k-points, 12 steps) on 16 vCPUs, summing to 5.1 min.", "r²SCAN+U+rVV10 single point (30 atoms, 32 k-points, spin-polarised, light settings): 85 s on 16 vCPUs (Intel Xeon).", "r²SCAN+U+rVV10 search for the lowest filling of the orbitals, 2 runs (spin-polarised, light settings): 43 s (15 atoms, 9 k-points) and 2.3 min (30 atoms, 4 k-points) on 4 vCPUs (Intel Xeon).", "r²SCAN+U+rVV10 single point with band energies, 3 runs (30 atoms, spin-polarised): from 52 s (18 k-points, bands at 11 k-points) to 3.0 min (144 k-points, bands at 73 k-points) on 16 vCPUs (Intel Xeon), summing to 6.7 min.", "r²SCAN+U+rVV10+SOC single point with band energies (30 atoms, 18 k-points, bands at 11 k-points): 2.6 min on 16 vCPUs (Intel Xeon).", "Together these used 7.3 vCPU-hours."]}}